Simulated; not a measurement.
{"formula": "ScHfZr2O", "space_group": "P4/mmm", "property": "plasma frequency and Fermi velocity", "method": {"name": "r²SCAN", "program": "The DFT code and BoltzTraP2 26.3.1", "known_error": "In our tests on 28 metals, its plasma frequencies missed the measured ones by 13% in the median and were mostly too high, most of all in the magnets Fe and FeSn, at 1.7 and 2.6 times the measured."}, "notes": ["BoltzTraP2 interpolated the bands from 512 irreducible k-points. The sums over the Fermi surface are at 300 K, without spin–orbit coupling. The plasma frequency is Drude's, unscreened. All electrons are taken to have one mean free path λ, which isn't calculated. Correlations that make electrons heavier are left out."], "values": {"plasma_frequency_eV": 4.1, "rms_fermi_velocity_1e5_m_per_s": 3.49, "resistivity_times_mean_free_path_1e-16_ohm_m2": 10.9, "lowest_plasma_frequency_eV": 3.76, "highest_plasma_frequency_eV": 4.26, "resistivity_times_mean_free_path_along_best_axis_1e-16_ohm_m2": 10.4, "resistivity_times_mean_free_path_along_worst_axis_1e-16_ohm_m2": 12.2}, "structure": {"cell": {"a": 4.597, "c": 4.358}, "sites": [["Sc", "1a", 0, 0, 0], ["Hf", "1c", 0.5, 0.5, 0], ["Zr", "2e", 0, 0.5, 0.5], ["O", "1b", 0, 0, 0.5]], "relaxed_in": "r²SCAN", "starting_structure": "a calculated one from the Alexandria database"}, "ground_state": {"method": "r²SCAN", "program": "dft", "energy_above_hull_meV_per_atom": 99, "magnetic_order": "none"}, "notes_on_the_results": {"notes": ["The plasma frequency is 4.26 eV in the ab plane and 3.76 along c, with a root mean square of 4.10. On their own k-mesh, these sums have 0.97 states per eV and atom at the Fermi level.", "The resistivity times λ is 10.4 × 10⁻¹⁶ Ω m² in the ab plane and 12.2 along c, with a harmonic mean of 10.9."]}, "run_times": {"this_property": ["r²SCAN single point with band energies, 4 runs (5 atoms, 432 k-points): from 14 s (bands at 90 k-points) to 43 s (bands at 320 k-points) on 4 vCPUs (Intel Xeon), summing to 1.7 min.", "r²SCAN single point with band energies (5 atoms, 432 k-points, bands at 512 k-points): 10 s on 16 vCPUs (Intel Xeon).", "BoltzTraP2, band interpolation and Boltzmann transport, 3 runs (5 atoms, 6 bands): from 5 s (216 irreducible k-points) to 7 s (512 irreducible k-points) on 4 vCPUs (AMD EPYC), summing to 18 s.", "Together these used 11 vCPU-minutes."]}}